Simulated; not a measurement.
{"material": "P6₃/mmc Er(10-11) on Pnnm Zr₂Se(010)", "family": "joints between two conductors", "design": {"substrate": "Zr2Se", "film": "Er", "fit": 1}, "method": "One abrupt interface between two stoichiometric slabs in vacuum, at 0 K, with the film strained to the substrate. Indices are on the axes of each space group's standard setting. Each crystal was relaxed beforehand in r²SCAN+rVV10 in VASP. The learned potential PET-MAD ranked its faces and endings, and with D3 chose the arrangement, and but for magnetic metals and some other magnets set the film's thinning and inner displacements and each slab's far face, which DFT holds as they are. r²SCAN+rVV10 in our DFT code (PAW, 480 eV, dipole correction) relaxed up to 6 Å on each side of the interface, and the same atoms of each slab alone, for up to three pairs of endings. The values are those of the pair whose joined cell has the lowest energy in that DFT, once their unlike far faces are allowed for. The joined cells have the same atoms, and what one far face costs more than another is taken from single points of the same method, on slabs as wide as one repeat of the ending, which have those far faces, as the potential relaxed them, under the same top.", "check_against_measurements": {"summary": "The works were compared with published values for 30 pairs. The 6 pairs of solid elements, whose values rest on estimated surface energies, were 0.27 J/m² off (root mean square), but the 24 of a metal on a carbide, nitride or boride, mostly measured as liquid drops and then raised by 28% (the median by which the solid metals' calculated surface energies exceed their liquids' measured surface tensions), were 1.3 J/m² too high on average, and their differences hardly beat predicting none (1.15 against 1.26 J/m²). The work functions of 41 faces, nearly all of elements, were 0.31 eV off, and 0.11 eV too low on average. Works between other compounds, and the distance, are unchecked. About a fifth of the library was added after this comparison: most of its magnets, ordered alloys and semimetals, every crystal of over 24 atoms, and those with Pr, Nd or a noble gas.", "properties": {"work of separation": {"bar": "missed, with an error in a change of 1.18 J/m², against a bar of 0.45 and 1.44 for predicting no change", "least_change_taken_as_resolved": "1.45 J/m²"}, "contact potential": {"bar": "missed, with an error in a change of 0.41 eV, against a bar of 0.30 and 0.82 for predicting no change", "least_change_taken_as_resolved": "0.45 eV"}}}, "known_limit": "Where our DFT code holds a lanthanide's 4f shell in the core, it uses pslibrary's PAW files with an added f projector. That projector was set by agreement with VASP, so a repeat in VASP isn't wholly independent.", "warnings": ["The 4f electrons of Er are held in the core, as for a trivalent atom, by pslibrary's PAW files with an added f projector that was set by agreement with VASP.", "Only those faces of Zr₂Se that have small cells were tried, so it may have one of lower energy.", "Nothing tests how far the two crystals would react in time, or whether this interface could be grown. Other faces, endings or oxygen contents can give very different values."], "caution": "Some of these results are doubtful; see the notes after them.", "substrate": {"formula": "Zr2Se", "space_group": "Pnnm", "lattice_lengths_A": [12.661, 15.819, 3.618], "face": "(010)", "cells_in_the_ending": 1, "outer_planes_before_relaxing": "Se, Zr at 0.6 Å, Zr₂Se at 1.1 Å, Zr at 2.0 Å", "on_the_relaxed_bare_face": "each element's outermost atom lies at a depth of 0.0 Å for Se and 0.9 Å for Zr", "bare_work_function_eV": 3.78}, "film": {"formula": "Er", "space_group": "P6_3/mmc", "lattice_lengths_A": [3.568, 3.568, 5.516], "face": "(10-11)", "cells_in_the_ending": 1, "outer_planes_before_relaxing": "Er, Er at 0.4 Å, Er at 2.7 Å", "note": "The lattice lengths are the unstrained crystal's, and the bare levels the strained film's.", "bare_work_function_eV": 3.3}, "fit": "2 cells of Er(10-11) on 1 of Zr₂Se(010), with [1-210] along [001], in 45.8 Å² and 56 atoms; the film is strained by +1.4% and +0.1% in the plane and −0.6% along its normal", "values": {"work_of_separation_J_per_m2": 2.71, "shortest_distance_across_A": 2.89, "contact_potential_eV": -0.48}, "standard_errors": {}, "definitions": {"work_of_separation_J_per_m2": "The energy to part the interface into two relaxed slabs, with the film still strained.", "shortest_distance_across_A": "The shortest distance between an atom of the substrate and one of the film.", "contact_potential_eV": "The film's work function less the substrate's, on the bare faces that join."}, "search": ["the learned potential PET-MAD, with D3's dispersion, relaxed 48 placings of 3 pairs of endings, and has a work of separation of 2.88 J/m² for this one", "Zr₂Se ends, before relaxing and in one cell of its face, in Se, Zr at 0.6 Å, Zr₂Se at 1.1 Å, Zr at 2.0 Å", "Er ends, before relaxing and in one cell of its face, in Er, Er at 0.4 Å, Er at 2.7 Å", "the potential has no spin, and was given Y in place of Er"], "other_endings": ["in the same DFT with Zr₂Se ending in ZrSe, Zr₂ at 0.7 Å, ZrSe at 1.4 Å, Se at 2.3 Å, which ranks 0.27 J/m² behind: contact potential −0.45 eV and work of separation 2.71 J/m², with a bare work function of 3.74 eV for Zr₂Se and Er–Se nearest across (its joined cell's furthest atom, of Er, moved 0.47 Å)", "in the same DFT with Zr₂Se ending in Se, Zr at 0.6 Å, Zr at 1.4 Å, Se at 2.2 Å (the cut goes through a plane of Zr₂, and leaves it partly filled, with Zr), which ranks 0.50 J/m² behind: contact potential −0.32 eV and work of separation 2.36 J/m², with a bare work function of 3.62 eV for Zr₂Se and Er–Se nearest across (its joined cell's furthest atom, of Er, moved 2.73 Å; less sure, for a rearranged joined cell)"], "bonding": "shortest distance across 2.89 Å (Er–Se, the film's atom first); contacts within 1.17 times their covalent radii and 0.7 Å of both atoms' shortest: Er–Se 15.3 per nm² at 2.89–3.54 Å, Er–Zr 19.6 per nm² at 3.20–3.81 Å", "structure": {"cell_A": [[3.618, 0.0, 0.0], [0.0, 12.661, 0.0], [0.0, 0.0, 40.96]], "symbols": "Zr Se Zr Zr Se Zr Se Zr Zr Se Zr Zr Zr Zr Se Zr Zr Se Zr Se Zr Zr Se Zr Se Zr Zr Se Zr Zr Zr Zr Se Zr Zr Se Er Er Er Er Er Er Er Er Er Er Er Er Er Er Er Er Er Er Er Er", "substrate_atoms": 36, "positions_from_the_learned_potential_A": [[1.81, 10.1, 6.79], [1.81, 5.53, 6.61], [0.0, 7.47, 7.33], [1.81, 1.31, 7.69], [3.62, 11.88, 7.86], [3.62, 3.94, 7.97], [1.81, 8.7, 8.95], [1.81, 5.97, 9.52], [3.62, 1.11, 10.04], [1.81, 3.14, 9.89], [1.81, 11.16, 10.02], [3.62, 8.2, 10.92], [0.0, 4.44, 11.62], [1.81, 1.55, 12.46], [1.81, 9.55, 12.51], [0.0, 11.6, 12.52], [1.81, 6.74, 12.99], [1.81, 4.02, 13.64], [0.0, 8.87, 14.46], [0.0, 1.0, 14.52], [1.81, 11.67, 15.15], [0.0, 5.34, 15.25], [1.81, 7.33, 15.88], [1.81, 2.54, 15.93], [3.62, 10.35, 16.75], [3.61, 0.42, 17.44], [1.81, 5.32, 17.81], [3.62, 3.26, 17.82], [3.62, 7.91, 17.97], [1.81, 10.68, 18.81], [1.81, 2.04, 19.54], [0.0, 4.88, 20.15], [0.0, 9.46, 20.56], [1.81, 7.31, 20.47], [3.62, 12.36, 20.72], [3.62, 2.43, 21.58], [1.82, 7.1, 34.35], [1.82, 3.69, 33.89], [0.01, 5.62, 31.71], [0.01, 2.21, 31.22], [1.82, 4.11, 28.88], [0.01, 7.02, 28.42], [0.0, 2.63, 26.04], [1.82, 5.57, 25.84], [0.0, 7.31, 23.37], [1.81, 4.41, 22.78], [0.01, 0.76, 34.35], [0.01, 10.02, 33.89], [1.82, 11.95, 31.71], [1.82, 8.54, 31.22], [0.01, 10.44, 28.88], [1.82, 0.69, 28.42], [1.81, 8.94, 26.05], [3.62, 11.8, 25.6], [1.8, 0.96, 23.3], [1.81, 10.34, 22.72]], "relaxed_positions_A": [[1.81, 10.1, 6.79], [1.81, 5.53, 6.61], [0.0, 7.47, 7.33], [1.81, 1.31, 7.69], [3.62, 11.88, 7.86], [3.62, 3.94, 7.97], [1.81, 8.7, 8.95], [1.81, 5.97, 9.52], [3.62, 1.11, 10.04], [1.81, 3.14, 9.89], [1.81, 11.16, 10.02], [3.62, 8.2, 10.92], [0.0, 4.44, 11.62], [1.81, 1.55, 12.46], [1.81, 9.55, 12.51], [0.0, 11.6, 12.52], [1.81, 6.74, 12.99], [1.81, 4.02, 13.64], [0.0, 8.87, 14.46], [0.0, 1.0, 14.52], [1.81, 11.67, 15.15], [0.0, 5.34, 15.25], [1.81, 7.33, 15.88], [1.81, 2.54, 15.93], [3.62, 10.35, 16.76], [3.62, 0.44, 17.42], [1.81, 5.32, 17.86], [3.62, 3.29, 17.83], [3.62, 7.89, 17.95], [1.81, 10.72, 18.79], [1.81, 2.06, 19.52], [0.0, 4.92, 20.23], [0.0, 9.5, 20.58], [1.81, 7.38, 20.46], [3.62, 12.34, 20.75], [3.62, 2.4, 21.6], [1.81, 7.11, 34.11], [1.81, 3.7, 33.65], [0.0, 5.63, 31.47], [0.0, 2.22, 30.98], [1.81, 4.12, 28.64], [0.0, 7.03, 28.19], [0.0, 2.67, 25.89], [1.81, 5.58, 25.75], [0.0, 7.21, 23.28], [1.81, 4.3, 22.8], [0.0, 0.78, 34.11], [0.0, 10.03, 33.65], [1.81, 11.97, 31.47], [1.81, 8.55, 30.98], [0.0, 10.45, 28.64], [1.81, 0.7, 28.19], [1.81, 8.93, 25.88], [3.62, 11.76, 25.5], [1.81, 0.91, 23.34], [1.81, 10.33, 22.73]], "largest_force_eV_per_A": 0.071}, "notes_on_the_results": {"warnings": ["The joined cell has rearranged, moving an atom of Er in Er by 1.8 Å, and another search could end elsewhere.", "The comparison with measurements ranked the pairs of endings by their works of separation less the learned potential's costs of cutting their faces, and wasn't repeated with this ranking."]}, "run_times": ["structure search with the learned potential PET-MAD and D3 (56 atoms): 145 s on 16 vCPUs (AMD EPYC).", "r²SCAN+rVV10 relaxation of a slab in our DFT code, 7 runs (20 to 56 atoms): 102 to 585 s each on 16 vCPUs (Intel Xeon).", "r²SCAN+rVV10 single point of a slab in our DFT code, 7 runs (20 to 56 atoms): 55 to 569 s each on 16 vCPUs (Intel Xeon).", "r²SCAN+rVV10 single points of two or three slabs that differ in their far faces, for the ranking, in our DFT code, 2 runs (36 to 72 atoms): 317 to 371 s each on 16 vCPUs (Intel Xeon)."]}